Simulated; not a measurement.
{"formula": "C14H20CoN8O8", "space_group": "P-1", "property": "magnetic ground state among collinear orders", "method": {"name": "r²SCAN+rVV10", "program": "dft", "known_error": "On insulators without a U in our tests, it told rightly whether a magnet has a net moment or is an antiferromagnet in 124 of 135, missed measured ordered moments by 0.4 μB on average, and gave an order to 9 of 22 that really have none. Its competing phases and elements may have used any of our builds. Put on one zero, their energies agreed within 0.13 meV per atom in nine of ten, but about one magnetic run in fifty ended in another state."}, "notes": ["The moments are spins alone, and a site's is that within a sphere whose radius is about 0.4 of its atom's shortest bond.", "r²SCAN makes azides too stable beside N₂. So an azide can seem stable though the real one would release energy by giving off N₂.", "Without a U, the gap in r²SCAN+rVV10 of a compound with moments on an open d shell can be several times too narrow."], "caution": "Some of these results are doubtful; see the notes after them.", "values": {"magnetic_order": "ferromagnetic", "kind_of_order_is_decided_in_this_method": false, "net_moment_μB_per_formula_unit": 3.0, "magnetisation_T": 0.076, "site_moments_μB": {"Co": 2.54}, "list_of_orders": [{"order": "spins opposed in all of the Co–Co pairs at 7.26 Å, all at 7.52 Å and all at 8.48 Å", "energy_meV_per_magnetic_atom": -0.5}, {"order": "spins opposed in none of the Co–Co pairs at 7.26 Å, all at 7.52 Å and all at 8.48 Å", "energy_meV_per_magnetic_atom": -0.5}, {"order": "spins opposed in all of the Co–Co pairs at 7.26 Å, none at 7.52 Å and all at 8.48 Å", "energy_meV_per_magnetic_atom": -0.4}, {"order": "spins opposed in none of the Co–Co pairs at 7.26 Å, none at 7.52 Å and all at 8.48 Å", "energy_meV_per_magnetic_atom": -0.3}, {"order": "parallel spins", "energy_meV_per_magnetic_atom": 0}]}, "structure": {"cell": {"a": 7.264, "b": 7.521, "c": 8.484, "alpha": 92.21, "beta": 92.85, "gamma": 93.43}, "sites": [["Co", "1a", 0, 0, 0], ["C", "2i", 0.1953, 0.5826, 0.3296], ["C", "2i", 0.2607, 0.7521, 0.3771], ["C", "2i", 0.3142, 0.4694, 0.259], ["C", "2i", 0.3748, 0.5911, 0.8433], ["C", "2i", 0.4415, 0.3029, 0.7043], ["C", "2i", 0.4972, 0.5268, 0.241], ["C", "2i", 0.5004, 0.9896, 0.4104], ["O", "2i", 0.0339, 0.2738, 0.0118], ["O", "2i", 0.2085, 0.5342, 0.8466], ["O", "2i", 0.2817, 0.9872, 0.0779], ["O", "2i", 0.4443, 0.7357, 0.905], ["N", "2i", 0.0083, 0.0958, 0.3281], ["N", "2i", 0.0872, 0.9851, 0.7709], ["N", "2i", 0.101, 0.1722, 0.4281], ["N", "2i", 0.4396, 0.8052, 0.3605], ["H", "2i", 0.0626, 0.6577, 0.9393], ["H", "2i", 0.052, 0.5418, 0.344], ["H", "2i", 0.0968, 0.3484, 0.9371], ["H", "2i", 0.1749, 0.8499, 0.4273], ["H", "2i", 0.2636, 0.3381, 0.2151], ["H", "2i", 0.3335, 0.896, 0.0092], ["H", "2i", 0.3011, 0.2478, 0.7127], ["H", "2i", 0.3617, 0.0957, 0.0744], ["H", "2i", 0.3621, 0.9841, 0.6331], ["H", "2i", 0.4036, 0.0766, 0.3554]], "relaxed_in": "r²SCAN+rVV10", "starting_structure": "a measured one from the Crystallography Open Database"}, "ground_state": {"method": "r²SCAN+rVV10", "program": "dft", "energy_above_hull_meV_per_atom": 244}, "notes_on_the_results": {"notes": ["By their coarse meshes of k-points, the list's energies can be several meV off.", "Its volume ends 6% smaller than in the measured structure from which it began. The calculation leaves out thermal and zero-point expansion.", "The magnetic order is undecided, since the lowest states are too close to rank with confidence. One of them has opposed spins and no net moment, and the values are for another. The spins lie 7.3 Å or more apart and hardly couple, so they would be paramagnetic at all but the lowest temperatures.", "No state is clearly lower than this one, of those found from nine collinear starts. The list's distances and energies, per Co, are from rougher runs with fewer k-points, on the structure relaxed from parallel spins. With the full k-points, and relaxed only where that promised a gain, the best other state lies 0.5 meV per Co lower. That is so slight that parallel spins are shown by convention. The list leaves out further states, from −0.2 up.", "Other spin states of Co were relaxed from the one that is given, of a net 3 μB per Co, with any net moment held. They kept its symmetry, so another distortion could lower them. The state of 1 μB lies 532 meV per Co higher."]}}